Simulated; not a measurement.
{"formula": "KLaTe2", "space_group": "R-3m", "property": "point defect", "of": {"defect": "N on Te's site"}, "method": {"name": "HSE06 supercell at one k-point, with the atoms held where r²SCAN+rVV10 left them after a search in PBEsol, and corrected for its size", "program": "VASP 6.6.1, with our DFT code for the band gap and the permittivities, and pydefect 0.10.1 for the correction", "known_error": "Only two deep acceptors' levels were checked, which were 0.06 and 0.13 eV deeper than measured; it binds localised holes less deeply than our study in r²SCAN, by up to 2 eV in the widest gaps."}, "notes": ["Charges from +3 to −1 were calculated, in a supercell of 48 atoms whose images lie 12.7 Å apart. There, at one mean-value k-point, away from Γ, VASP relaxed 15 defect structures with PBEsol, and then, with r²SCAN+rVV10, the best at each charge that the defect held. A relaxation stops, often at its first step in the second functional, once it is predicted to gain under 4 meV more in the first or 8 meV in the second, and that gain is counted. One that runs out of steps may have up to 50 meV left. The size correction (after Kumagai and Oba) uses a static permittivity of 7.5 to 13.7 by axis.", "The remaining notes are on the crystal's structure and ground state.", "The gap in r²SCAN+rVV10 is typically 20 to 30% too narrow, by our tests.", "With spin–orbit coupling a gap in r²SCAN+rVV10 is usually too narrow, so it needn't be nearer the real one than the gap without."], "caution": "Some of these results are doubtful; see the notes after them.", "structure": {"cell": {"a": 4.686, "c": 24.219}, "sites": [["K", "3a", 0, 0, 0], ["La", "3b", 0, 0, 0.5], ["Te", "6c", 0, 0, 0.2402]], "relaxed_in": "r²SCAN+rVV10", "starting_structure": "a measured one from the Crystallography Open Database"}, "values": {"host_band_gap_eV": 2.2, "stable_charges": [2, 1, -1], "further_charges_may_be_stable": true, "transition_levels": [{"charges": "+2/+1", "above_valence_band_eV": 0.08, "below_conduction_band_eV": 2.13}, {"charges": "+1/-1", "above_valence_band_eV": 0.37, "below_conduction_band_eV": 1.83}]}, "ground_state": {"method": "r²SCAN+rVV10", "program": "our DFT code", "energy_above_hull_meV_per_atom": 0, "magnetic_order": "none"}, "notes_on_the_results": {"notes": ["VASP then ran HSE06 on four of the defect's structures and on the perfect cell, with the atoms held. Those are the states that were stable in r²SCAN or might become so, and the hybrid hasn't tested any other charge. The valence-band top is the perfect cell's highest level, moved by r²SCAN's step from its k-point to the true top, and the gap of 2.2 eV is HSE06's by our DFT code. These values leave out spin–orbit coupling, which narrows the ground state's gap by 0.25 eV.", "As the Fermi level rises through the gap, the defect's charge goes from +2 to +1, then −1. (+2/+1) lies 0.08 eV above the valence-band top and 2.13 eV below the conduction-band bottom. (+1/−1) lies 0.37 eV above the valence-band top and 1.83 eV below the conduction-band bottom. It takes more than one electron at once (negative U), and there the charge 0 lies 0.29 eV higher by a hydrogen-like estimate.", "Counting from the valence-band top, the study from r²SCAN+rVV10's energies, in the same gap, has (+2/+1) at 0.02 eV; (+1/0) unsettled at 0.07 eV; (0/−1) at 0.36 eV. That study's energy at a charge of 0 isn't plain r²SCAN's, whose self-interaction tends to spread a carrier. The trapped hole's energy is taken from its orbital, as calculated in the same structure without that carrier.", "At a charge of −1, it has 3 La at 2.31 Å, where Te had 3 La at 3.24 Å and 3 K at 3.52 Å (of which 3 K are now 4.51 to 4.53 Å away), and lies 1.2 Å off the site. At a charge of +1, it has 1 Te at 2.12 Å and 2 La at 2.30 Å, where Te had 3 La at 3.24 Å and 3 K at 3.52 Å (of which 3 K are now 4.57 to 5.82 Å away and 1 La is now 4.38 Å away), and lies 2.5 Å off the site. At a charge of +2, with one unpaired electron and 68% of the atoms' spin on one N, it has 1 Te at 2.03 Å and 2 La at 2.45 Å, where Te had 3 La at 3.24 Å and 3 K at 3.52 Å (of which 3 K are now 4.56 to 5.84 Å away and 1 La is now 4.45 Å away), and lies 2.5 Å off the site.", "In HSE06 some of the charge is in a band at a charge of 0, so that state is left out.", "With self-interaction taken out, the study in r²SCAN traps a hole 0.36 eV from the valence-band top, at a charge of 0. Methods can differ by half an eV or more on such a carrier, even on one structure.", "Much of the conduction-band bottom lies on La, whose 4f levels r²SCAN+rVV10 misplaces, so the defect's levels are less sure than usual. That near the valence-band top, and at so high a charge, (+2/+1) may not lie in the gap at all, given the error of the correction for the cell's size.", "At a charge of +1 and +2 it has moved so far that it is really an interstitial beside a vacancy. Only the nearest neighbours are listed, so longer bonds may be left out.", "A charge of 0 came out stable in r²SCAN, and here its energy is only an estimate, so the level that skips it may be false."]}, "run_times": {"this_property": ["Our DFT code, r²SCAN single point, 2 runs (4 atoms): 5 s (64 k-points) and 7 s (256 k-points) on 4 vCPUs (AMD EPYC).", "Our DFT code, r²SCAN single point with band energies, 2 runs (4 atoms, 64 k-points): 5 s (bands at 13 k-points) and 7 s (bands at 48 k-points) on 4 vCPUs (AMD EPYC).", "Our DFT code, HSE06 single point with band energies (4 atoms, 64 k-points, bands at 1 k-point): 24 s on 16 vCPUs (AMD EPYC).", "Our DFT code, r²SCAN single point with band energies (4 atoms, 108 k-points, bands at 4 k-points): 6 s on 4 vCPUs (AMD EPYC).", "Our DFT code, r²SCAN DFPT Γ-point phonons, permittivity and Born charges with their ground state (4 atoms, 108 k-points, further k-points of its own for the field's response): 29 s on 4 vCPUs (AMD EPYC).", "pydefect, finite-size charge corrections, 22 runs: 2 to 3 s each on 4 vCPUs, summing to 51 s.", "Its runs, timed or not, include those on the perfect crystal, and the semilocal search for the defect's structures."]}}